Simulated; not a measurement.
{"formula": "Ba2SrInO", "space_group": "P4/mmm", "property": "plasma frequency and Fermi velocity", "method": {"name": "r²SCAN+rVV10", "program": "The DFT code and BoltzTraP2 26.3.1", "known_error": "In our tests on 28 metals, its plasma frequencies missed the measured ones by 13% in the median and were mostly too high, most of all in the magnets Fe and FeSn, at 1.7 and 2.6 times the measured."}, "notes": ["BoltzTraP2 interpolated the bands from 175 irreducible k-points. The sums over the Fermi surface are at 300 K, without spin–orbit coupling. The plasma frequency is Drude's, unscreened. All electrons are taken to have one mean free path λ, which isn't calculated. Correlations that make electrons heavier are left out.", "These are the figures of the magnetic order that is given, and can change much with that order."], "caution": "The crystal's structure or ground state is in some doubt; see the notes after the results.", "structure": {"cell": {"a": 5.538, "c": 5.075}, "sites": [["Ba", "2e", 0, 0.5, 0.5], ["Sr", "1a", 0, 0, 0], ["In", "1c", 0.5, 0.5, 0], ["O", "1b", 0, 0, 0.5]], "relaxed_in": "r²SCAN+rVV10", "starting_structure": "a calculated one from the Alexandria database"}, "values": {"plasma_frequency_eV": 2.02, "rms_fermi_velocity_1e5_m_per_s": 3.71, "resistivity_times_mean_free_path_1e-16_ohm_m2": 46.6, "lowest_plasma_frequency_eV": 1.87, "highest_plasma_frequency_eV": 2.3, "resistivity_times_mean_free_path_along_best_axis_1e-16_ohm_m2": 36.0, "resistivity_times_mean_free_path_along_worst_axis_1e-16_ohm_m2": 54.7}, "ground_state": {"method": "r²SCAN+rVV10", "program": "dft", "energy_above_hull_meV_per_atom": 31, "magnetic_order": "antiferromagnetic"}, "notes_on_the_results": {"notes": ["The plasma frequency is 1.87 eV in the ab plane and 2.30 along c, with a root mean square of 2.02. On their own k-mesh, these sums have 0.35 states per eV and atom at the Fermi level.", "The resistivity times λ is 54.7 × 10⁻¹⁶ Ω m² in the ab plane and 36.0 along c, with a harmonic mean of 46.6.", "The remaining notes are on the crystal's structure and ground state.", "Only some starts reach its moments, and DFT often gives such a metal moments that the real one lacks, so this one's may not be real."]}, "run_times": {"this_property": ["r²SCAN+rVV10 single point with band energies, 5 runs (10 atoms, 294 k-points, spin-polarised): from 11 s (bands at 175 k-points) to 57 s (bands at 320 k-points) on 16 vCPUs, summing to 2.3 min.", "BoltzTraP2, band interpolation and Boltzmann transport, 3 runs (10 atoms, 12 bands): from 2 s (32 irreducible k-points) to 3 s (175 irreducible k-points) on 4 vCPUs (Intel Xeon), summing to 7 s.", "Together these used 37 vCPU-minutes."]}}